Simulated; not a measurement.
{"formula": "Al4SnO7", "space_group": "Pmn2_1", "property": "point defect", "of": {"defect": "interstitial H"}, "method": {"name": "HSE06 supercell at one k-point, with the atoms held where r²SCAN left them after a search in PBEsol, and corrected for its size", "program": "VASP 6.6.1, with our DFT code for the band gap and the permittivities, and pydefect 0.10.1 for the correction", "known_error": "Hydrogen's levels were 0.09 eV from measured ones on average in eight semiconductors, though in wide gaps it came out deep where a shallow state is also seen."}, "notes": ["Charges from +1 to −1 were calculated, in a supercell of 96 atoms whose images lie 10.4 Å apart. There, at one mean-value k-point, away from Γ, VASP relaxed twelve defect structures with PBEsol, and then, with r²SCAN, the best at each charge that the defect held. A relaxation stops, often at its first step in the second functional, once it is predicted to gain under 4 meV more in the first or 8 meV in the second, and that gain is counted. One that runs out of steps may have up to 50 meV left. The size correction (after Kumagai and Oba) uses a static permittivity of 5.7 to 8.5 by axis.", "Only its likeliest places were calculated, so a lower one may have been missed. Only the nearest neighbours are listed, so longer bonds may be left out.", "The remaining notes are on the crystal's structure and ground state.", "The gap in r²SCAN is typically 20 to 30% too narrow, by our tests."], "caution": "Some of these results are doubtful; see the notes after them.", "structure": {"cell": {"a": 12.64, "b": 5.177, "c": 4.966}, "sites": [["Al", "4b", 0.1207, 0.1699, 0], ["Al", "4b", 0.2443, 0.6732, 0.0139], ["Sn", "2a", 0, 0.6663, 0.3401], ["O", "2a", 0, 0.3104, 0.1005], ["O", "4b", 0.1237, 0.8375, 0.0835], ["O", "4b", 0.1479, 0.1957, 0.6646], ["O", "4b", 0.2199, 0.3643, 0.1676]], "relaxed_in": "r²SCAN", "starting_structure": "a calculated one from the Alexandria database"}, "values": {"host_band_gap_eV": 4.67, "stable_charges": [1, -1], "transition_levels": [{"charges": "+1/-1", "above_valence_band_eV": 3.34, "below_conduction_band_eV": 1.33}]}, "ground_state": {"method": "r²SCAN", "program": "our DFT code", "energy_above_hull_meV_per_atom": 110, "magnetic_order": "none"}, "notes_on_the_results": {"notes": ["VASP then ran HSE06 on four of the defect's structures and on the perfect cell, with the atoms held. Those are the states that were stable in r²SCAN or might become so, and the hybrid hasn't tested any other charge. The valence-band top is the perfect cell's highest level, moved by r²SCAN's step from its k-point to the true top, and the gap of 4.7 eV is HSE06's by our DFT code. These values leave out spin–orbit coupling, which narrows the ground state's gap by 0.02 eV.", "As the Fermi level rises through the gap, the defect's charge goes from +1 to −1. (+1/−1) lies 3.34 eV above the valence-band top and 1.33 eV below the conduction-band bottom. It takes more than one electron at once (negative U), and there the charge 0 lies 0.79 eV higher.", "Counting from the valence-band top, the study from r²SCAN's energies, in the same gap, has (+1/−1) at 3.27 eV.", "At a charge of +1, it has 1 O at 0.99 Å. At a charge of −1, it has 2 Al at 1.70 to 1.78 Å.", "HSE06 often makes so wide a gap too narrow, by a few tenths of an eV or, in the widest, by over 2 eV, so levels may lie further from one edge or both than is given, and one just inside the true gap may be missed."]}, "run_times": {"this_property": ["Our DFT code, r²SCAN single point (24 atoms, 32 k-points): 14 s on 4 vCPUs (AMD EPYC).", "Our DFT code, HSE06 single point with band energies (24 atoms, 18 k-points, bands at 1 k-point): 74 s on 16 vCPUs (AMD EPYC).", "Our DFT code, r²SCAN single point with band energies (24 atoms, 64 k-points, bands at 4 k-points): 19 s on 4 vCPUs (AMD EPYC).", "Our DFT code, r²SCAN DFPT Γ-point phonons, permittivity and Born charges with their ground state (24 atoms, 32 k-points, further k-points of its own for the field's response): 62 s on 16 vCPUs (AMD EPYC).", "pydefect, finite-size charge corrections, 21 runs: 2 to 5 s each on 4 vCPUs (AMD EPYC), summing to 63 s.", "Its runs, timed or not, include those on the perfect crystal, and the semilocal search for the defect's structures."]}}